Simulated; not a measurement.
{"formula": "AlN", "space_group": "P4_2/mnm", "property": "point defect", "of": {"defect": "Ti on Al's site"}, "method": {"name": "DD-RSH-CAM supercell at one k-point, with the atoms held where r²SCAN left them after a search in PBEsol, and corrected for its size", "program": "Our DFT code for the hybrid's energies, with VASP 6.6.1 for the search and the defect's orbitals, our DFT code for the band gap and the permittivities, and pydefect 0.10.1 for the correction", "known_error": "Only four levels of V to Ni in semiconductors were checked, which were 0.5 eV from measured ones on average and up to 1.2. Those checks against measurement, and any on this hybrid's levels in the notes, took its energies from VASP, and weren't repeated with our DFT code's, which are used here."}, "notes": ["Charges from +1 to −3 were calculated, in a supercell of 64 atoms whose images lie 9.7 Å apart. There, at one mean-value k-point, away from Γ, VASP relaxed 22 defect structures with PBEsol, and then, with r²SCAN, the best at each charge that the defect held. A relaxation stops, often at its first step in the second functional, once it is predicted to gain under 4 meV more in the first or 8 meV in the second, and that gain is counted. One that runs out of steps may have up to 50 meV left. The size correction (after Kumagai and Oba) uses a static permittivity of 6.9 to 8.3 by axis.", "Where Ti has a partly filled d or f shell, its levels are less sure, since its structures and spins come from semilocal functionals, and a hybrid too can misplace such a shell.", "Each charge's spin was chosen at a k-point that splits degenerate levels, and in PBEsol unless another came close there, so a higher one may be the true one. Only the nearest neighbours are listed, so longer bonds may be left out.", "The remaining notes are on the crystal's structure and ground state.", "The gap in r²SCAN is typically 20 to 30% too narrow, by our tests."], "caution": "The crystal's structure or ground state is in some doubt; see the notes after the results.", "structure": {"cell": {"a": 5.286, "c": 3.1}, "sites": [["Al", "4f", 0.1768, 0.1768, 0], ["N", "4g", 0.1848, 0.8152, 0]], "relaxed_in": "r²SCAN", "starting_structure": "a calculated one from the Open Quantum Materials Database"}, "values": {"host_band_gap_eV": 6.13, "stable_charges": [1, 0, -1], "transition_levels": [{"charges": "+1/0", "above_valence_band_eV": 3.79, "below_conduction_band_eV": 2.34}, {"charges": "0/-1", "above_valence_band_eV": 5.77, "below_conduction_band_eV": 0.36}]}, "ground_state": {"method": "r²SCAN", "program": "our DFT code", "energy_above_hull_meV_per_atom": 33, "magnetic_order": "none"}, "notes_on_the_results": {"notes": ["VASP then ran DD-RSH-CAM on five of the defect's structures and on the perfect cell, with the atoms held. Those are the states that were stable in r²SCAN or might become so, with any other spin that lay lowest in PBEsol but that neither of the two could hold, and the hybrid hasn't tested any other charge. The valence-band top is the perfect cell's highest level, moved by r²SCAN's step from its k-point to the true top, and the gap of 6.1 eV is DD-RSH-CAM's by our DFT code. DD-RSH-CAM's share of exact exchange falls from 100% at short range to 24% at long range, which is the inverse of the crystal's electronic permittivity, and is half way between at 0.3 Å. Our DFT code then ran each of VASP's DD-RSH-CAM supercells again, with its own PAW files, starting from VASP's spins, and sought no other spin. The hybrid's energies and forces, the potentials for its size corrections and the perfect cell's levels are all our DFT code's. VASP's runs give only the shapes and heights of the defect's orbitals, which decide whether a state counts, and the atoms' shares of the spin.", "As the Fermi level rises through the gap, the defect's charge goes from +1 to 0, then −1. (+1/0) lies 3.79 eV above the valence-band top and 2.34 eV below the conduction-band bottom. (0/−1) lies 5.77 eV above the valence-band top and 0.36 eV below the conduction-band bottom.", "Counting from the valence-band top, the study from r²SCAN's energies, in HSE06's gap of 5.2 eV, has (+1/0) at 3.69 eV; (0/−1) at 5.09 eV. That puts (+1/0) 1.52 eV and (0/−1) 0.11 eV below HSE06's conduction-band bottom. That study's figures are by VASP.", "At a charge of +1, it has 4 N at 1.90 to 1.95 Å, where Al had 4 N at 1.86 to 1.91 Å. At a charge of 0, with one unpaired electron and 94% of the atoms' spin on one Ti, it has 4 N at 1.94 to 2.09 Å, where Al had 4 N at 1.86 to 1.91 Å. At a charge of −1, with two unpaired electrons and 96% of the atoms' spin on one Ti, it has 4 N at 2.04 to 2.20 Å, where Al had 4 N at 1.86 to 1.91 Å.", "The remaining notes are on the crystal's structure and ground state.", "The crystal lies 33 meV per atom above another structure of this formula, a measured one (COD 9008860) in space group P6_3mc."]}, "run_times": {"this_property": ["Our DFT code, r²SCAN DFPT permittivity and Born charges with their ground state (8 atoms, 90 k-points, further k-points of its own for the field's response): 10 s on 4 vCPUs (AMD EPYC).", "Our DFT code, RPA@r²SCAN dielectric matrix at one q-point with its ground state (8 atoms, 8 k-points, 777 empty bands, 150 eV screening cutoff): 15 s on 4 vCPUs (Intel Xeon).", "Our DFT code, DD-RSH-CAM single point (8 atoms, 54 k-points): 7 s on 16 vCPUs (Intel Xeon).", "Our DFT code, DD-RSH-CAM's screened stand-in single point with band energies (8 atoms, 54 k-points, bands at 1 k-point): 8 s on 16 vCPUs (Intel Xeon).", "Our DFT code, r²SCAN single point (8 atoms, 90 k-points): 4 s on 4 vCPUs (AMD EPYC).", "Our DFT code, HSE06 single point with band energies (8 atoms, 54 k-points, bands at 1 k-point): 7 s on 16 vCPUs (AMD EPYC).", "Our DFT code, r²SCAN single point with band energies (8 atoms, 250 k-points, bands at 4 k-points): 5 s on 4 vCPUs (AMD EPYC).", "Our DFT code, r²SCAN DFPT Γ-point phonons, permittivity and Born charges with their ground state (8 atoms, 90 k-points, further k-points of its own for the field's response): 16 s on 4 vCPUs (AMD EPYC).", "pydefect, finite-size charge corrections, 32 runs: 1 to 4 s each on 4 vCPUs, summing to 75 s.", "Our DFT code, DD-RSH-CAM single point of a supercell, 6 runs (64 atoms, 1 k-point): from 2.0 min to 9.8 min (spin-polarised) on 4 vCPUs (Intel Xeon), summing to 30 min.", "Its runs, timed or not, include those on the perfect crystal, and the semilocal search for the defect's structures."]}}